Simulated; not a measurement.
{"formula": "GaTaO4", "space_group": "P2/c", "property": "infrared spectrum", "method": {"name": "r²SCAN, from the harmonic vibrations at Γ and the Born charges", "program": "dft", "known_error": "In our tests of r²SCAN on 200 measured infrared and Raman lines of 41 crystals, half of the frequencies were within 1.6% and nine in ten within 7%, soft ones worst, but no intensity was compared with a measurement."}, "notes": ["By symmetry, the optical modes are 8Ag + 10Bg, seen in Raman spectra alone; and 7Au + 8Bu, seen in infrared spectra alone.", "The lines are at their harmonic, transverse frequencies. Stability away from Γ wasn't calculated. Only some are described one by one, mostly the strongest. Intensities are areas, averaged over directions and for a mole of the formula as it's written. A relative one has the largest as 100, and is null where symmetry forbids the line. Brackets give the direction of the field that is absorbed. Only the main shares of the kinetic energy are given. A line with no motion named may still stretch bonds.", "The values leave out spin–orbit coupling.", "The remaining notes are on the crystal's structure and ground state.", "In a wide-gap oxide of Ti, V, Nb, Ta, Mo or W, the gap in r²SCAN is typically 0 to 15% below the measured edge of absorption, by our tests."], "caution": "Some of these results are doubtful; see the notes after them.", "structure": {"cell": {"a": 4.595, "b": 5.574, "c": 4.966, "beta": 90.53}, "sites": [["Ga", "2e", 0, 0.1617, 0.25], ["Ta", "2f", 0.5, 0.6797, 0.25], ["O", "4g", 0.229, 0.1139, 0.9207], ["O", "4g", 0.2718, 0.386, 0.4194]], "relaxed_in": "r²SCAN", "starting_structure": "a calculated one from the Materials Cloud three-dimensional crystals database, as copied in the data set Massive Atomic Diversity"}, "values": {"infrared_active_lines": 15, "strongest_line_cm-1": 591, "its_intensity_km_per_mol": 1276, "total_intensity_km_per_mol": 6797, "highest_polar_longitudinal_frequency_cm-1": 820, "lines": [{"frequency_cm-1": 116, "symmetry": "Bg", "relative_intensity": null, "raman_active": true, "kinetic_energy": "Ta 88%"}, {"frequency_cm-1": 231, "symmetry": "Bu (⊥ b)", "relative_intensity": 57, "raman_active": false, "kinetic_energy": "O 83%"}, {"frequency_cm-1": 265, "symmetry": "Bu (⊥ b)", "relative_intensity": 74, "raman_active": false, "kinetic_energy": "O 50%, Ga 43%", "motion": "stretches Ga–O"}, {"frequency_cm-1": 283, "symmetry": "Au (∥ b)", "relative_intensity": 92, "raman_active": false, "kinetic_energy": "O 81%"}, {"frequency_cm-1": 345, "symmetry": "Bu (⊥ b)", "relative_intensity": 23, "raman_active": false, "kinetic_energy": "O 65%, Ga 28%", "motion": "stretches Ga–O"}, {"frequency_cm-1": 477, "symmetry": "Au (∥ b)", "relative_intensity": 33, "raman_active": false, "kinetic_energy": "O 98%"}, {"frequency_cm-1": 481, "symmetry": "Bu (⊥ b)", "relative_intensity": 80, "raman_active": false, "kinetic_energy": "O 91%", "motion": "stretches Ta–O"}, {"frequency_cm-1": 543, "symmetry": "Au (∥ b)", "relative_intensity": 26, "raman_active": false, "kinetic_energy": "O 97%", "motion": "stretches Ta–O and Ga–O"}, {"frequency_cm-1": 591, "symmetry": "Bu (⊥ b)", "relative_intensity": 100, "raman_active": false, "kinetic_energy": "O 91%", "motion": "stretches Ta–O"}, {"frequency_cm-1": 841, "symmetry": "Ag", "relative_intensity": null, "raman_active": true, "kinetic_energy": "O 99%", "motion": "stretches Ta–O and Ga–O"}], "all_absorbing_lines_cm-1": [193, 224, 224, 231, 265, 283, 345, 367, 477, 481, 517, 543, 591, 626, 776], "their_relative_intensities": [15, 5, 1, 57, 74, 92, 23, 2, 33, 80, 15, 26, 100, 3, 6]}, "ground_state": {"method": "r²SCAN", "program": "dft", "energy_above_hull_meV_per_atom": 0, "magnetic_order": "none"}, "notes_on_the_results": {"notes": ["The second strongest line, at 283 cm⁻¹, is 92% as strong as the strongest, so a small error could make them change places.", "The Born charges, as means over directions and each element's atoms, are 3.90 for Ga, 6.15 for Ta and −2.51 for O."]}, "run_times": {"this_property": ["r²SCAN DFPT Γ-point phonons, permittivity and Born charges with their ground state (12 atoms, 72 k-points, 288-point k-mesh for the field's response in a reduced basis): 5.2 min on 16 vCPUs (Intel Xeon)."]}}